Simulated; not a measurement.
{"formula": "Ba3Pd9SbP2", "space_group": "P-3m1", "property": "relaxed structure and formation energy", "method": {"name": "r²SCAN", "program": "dft", "known_error": "On compounds other than oxides and halides in our tests, it missed measured formation enthalpies by 0.06 eV per atom and volumes by 1.6% on average. Its competing phases and elements may have used any of our builds. Put on one zero, their energies agreed within 0.13 meV per atom in nine of ten, but about one magnetic run in fifty ended in another state."}, "notes": ["A learned potential took the relaxation's first steps, and DFT finished it. No distortion of lower symmetry was looked for, except any that an order of spins or orbitals brings, so the crystal may be unstable against one.", "The values with spin–orbit coupling rest on a further run, with no atom moved. All the others leave it out.", "The hull is built from a list of measured and predicted phases of these elements, in the same method. Most of those were relaxed by a learned potential and then loosely by DFT, which in a few left the potential's cell as it was.", "In our tests the cohesive energies of 22 transition metals missed by 0.4 eV per atom on average, and a compound carries its elements' errors in proportion.", "The states at the Fermi level are averaged over about 0.1 eV.", "A label such as Ba1 counts that element's sites, in the structure's order.", "Our list of phases has no other structure of this formula, so none was compared."], "values": {"formation_energy_eV_per_atom": -0.695, "energy_above_hull_meV_per_atom": 110, "cohesive_energy_eV_per_atom": 4.18, "band_gap_eV": 0.0, "states_at_fermi_level_per_eV_per_atom": 0.54, "unenhanced_sommerfeld_coefficient_mJ_per_K2_per_mol_of_atoms": 1.28, "density_g_per_cm3": 7.8, "volume_Å3_per_atom": 22.04, "magnetic_order": "none", "formation_energy_with_spin_orbit_eV_per_atom": -0.691, "band_gap_with_spin_orbit_eV": 0.0, "states_at_fermi_level_with_spin_orbit_per_eV_per_atom": 0.55, "dimensions_of_bonding": 3, "is_polar": false, "nearest_neighbours_Å": {"Pd–P": 2.29, "Pd–Sb": 2.64, "Ba–Pd": 3.03}, "neighbours": {"Ba1": "12 Pd (6 at 3.03 and 6 at 3.26 Å) [cuboctahedron]", "Ba2": "12 Pd (6 at 3.36, 3 at 3.76 and 3 at 3.82 Å)", "Pd1": "2 P at 2.38 Å (180° apart), 8 Pd (4 at 3.17 and 4 at 3.26 Å) and 4 Ba (2 at 3.26 and 2 at 3.76 Å)", "Pd2": "1 P at 2.29 Å, 1 Sb at 2.64 Å (P–Pd–Sb 158°), 4 Pd (2 at 2.99 and 2 at 3.17 Å) and 4 Ba (1 at 3.03, 2 at 3.36 and 1 at 3.82 Å) [2 more Pd at 3.54 Å]", "Sb": "6 Pd at 2.64 Å", "P": "6 Pd (3 at 2.29 and 3 at 2.38 Å) [PPd₆ octahedron, angles 86 to 101°]"}, "shortest_distances_of_other_pairs_Å": {"Ba–Sb": 3.96}, "lowest_mixture_of_other_formulas": [{"formula": "BaPd3P", "space_group": "I4_1md", "share_of_atoms": 0.667, "formation_energy_eV_per_atom": -0.837, "structure_is_from": "OQMD"}, {"formula": "BaPd3Sb", "space_group": "I4_1md", "share_of_atoms": 0.333, "formation_energy_eV_per_atom": -0.74, "structure_is_by_analogy": true}], "energy_above_that_mixture_meV_per_atom": 110}, "structure": {"cell": {"a": 6.526, "c": 8.964}, "sites": [["Ba", "1a", 0, 0, 0], ["Ba", "2d", "1/3", "2/3", 0.3628], ["Pd", "3e", 0.5, 0, 0], ["Pd", "6i", 0.1526, 0.8474, 0.7226], ["Sb", "1b", 0, 0, 0.5], ["P", "2d", "1/3", "2/3", 0.8376]], "relaxed_in": "r²SCAN", "before_relaxation": {"source": "a calculated one from the Alexandria database", "space_group": "P-3m1", "cell": {"a": 6.578, "c": 9.043}, "sites": [["Ba", "1a", 0, 0, 0], ["Ba", "2d", "1/3", "2/3", 0.3621], ["Pd", "3e", 0.5, 0, 0], ["Pd", "6i", 0.1547, 0.8453, 0.7199], ["Sb", "1b", 0, 0, 0.5], ["P", "2d", "1/3", "2/3", 0.8397]]}}, "notes_on_the_results": {"notes": ["The formation energy is relative to bcc Ba, fcc Pd (ferromagnetic in r²SCAN, unlike the real metal; the moments lower that metal by about 10 meV per Pd atom), rhombohedral Sb and black P (measured enthalpies usually start from red P or else from white P, which lies higher).", "No lower state came from starting with parallel spins."]}, "run_times": {"relaxation_and_ground_state": ["The learned potential PET-MAD, first guess at the structure, which DFT may not use (15 atoms): 13 s on 4 vCPUs (AMD EPYC).", "r²SCAN single point, 2 runs (15 atoms): 25 s (36 k-points, spin-polarised) and 25 s (144 k-points, light settings) on 4 vCPUs (Intel Xeon).", "r²SCAN single point, 3 runs (15 atoms): from 8 s (288 k-points) to 13 s (144 k-points, spin-polarised, light settings) on 16 vCPUs, summing to 31 s.", "r²SCAN relaxation (15 atoms, 144 k-points, 6 steps): 10 s on 16 vCPUs (AMD EPYC).", "r²SCAN single point with band energies (15 atoms, 144 k-points, bands at 104 k-points): 21 s on 16 vCPUs (Intel Xeon).", "r²SCAN single point with density of states (15 atoms, 72 k-points, 576-point k-mesh for the density of states): 13 s on 16 vCPUs (Intel Xeon).", "r²SCAN+SOC single point with density of states (15 atoms, 72 k-points, 576-point k-mesh for the density of states): 33 s on 16 vCPUs (Intel Xeon).", "Together these used 33 vCPU-minutes."]}}